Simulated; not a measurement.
{"material": "amorphous Hf₀.₇Si₀.₃O₂ on Ge", "family": "amorphous insulators on silicon, germanium and other cubic channels", "design": {"channel": "Ge", "host": "Hf", "guest": "Si", "share": 0.3, "nitrogen": 0}, "what": "one cell of amorphous Hf₀.₇Si₀.₃O₂", "formula": "Hf24O68Si10", "method": "Quenched from the melt with the learned potential PET-MAD, which also gave the vibrations, and relaxed with its cell in r²SCAN (our DFT code). The gap with vibrations is from one snapshot, so its difference from the gap at rest is noisy. A gap is at Γ. It passes over one filled level for every 20 anions, and up to as many empty ones that are spread over fewer than ten atoms. The optical permittivity is from r²SCAN in VASP.", "check_against_measurements": {"summary": "This method failed its check, against internal photoemission from one group on 12 channels and photoemission from seven groups on silicon. Between channels, a change in the insulator's conduction edge over the channel's valence edge was 0.68 eV off (root mean square), where 0.5 was allowed and predicting no change gives 0.70. A change of insulator was 0.69 eV off for electrons, against 0.64, and 0.87 for holes, against 0.92. Without silica, both were about twice as far off as predicting no change. Against internal photoemission, the conduction edges of insulators other than silica lay 0.5 eV too low on silicon, on average, and 0.5 eV too high on germanium. Barriers for holes were 0.7 eV too high on average, and Al₂O₃'s and HfO₂'s on silicon 0.9 to 2.3 eV too high. Nine of the alloy channels weren't compared, SiGe among them. The channel's gap, which the barrier for electrons subtracts, is unchecked, as are the density, the permittivity and the bonds.", "properties": {}}, "caveats": ["By our own rule, a cell is partly crystallised if its cations' strongest Bragg peak is over half a perfect crystal's. Glassy ones have 0.15 to 0.4 of it, and some lie between.", "The hybrid's gaps of these glasses can miss those of real films by about 2 eV either way. Silica's is 9.9 eV against a measured 8.9 (Afanas'ev and Stesmans, 2000)."], "quench_ps": 13.8, "partly_crystallised": false, "density_g_cm3": 6.826, "optical_permittivity_zz": 3.478, "gap_ev": {"r2scan": 4.997, "hse06": 6.118, "dielectric_dependent_pbe0": 7.244, "dielectric_dependent_pbe0_with_vibrations": 6.957}, "cations": {"Hf": {"anions_around": 6.292, "median_bond_angstrom": 2.109}, "Si": {"anions_around": 4.0, "median_bond_angstrom": 1.63}}, "largest_force_left_ev_angstrom": 0.043, "structure_from_learned_potential": {"lattice_angstrom": [[11.224, 0.0, 0.0], [0.0, 11.224, 0.0], [0.0, 0.0, 11.224]], "sites_fractional": [["O", 0.5688, 0.8815, 0.0771], ["Hf", 0.6053, 0.7959, 0.4791], ["Hf", 0.4551, 0.9655, 0.2153], ["O", 0.6964, 0.4597, 0.2262], ["Hf", 0.5086, 0.5173, 0.6009], ["O", 0.1344, 0.4157, 0.5485], ["O", 0.0866, 0.235, 0.1585], ["Hf", 0.6151, 0.2688, 0.2517], ["O", 0.1199, 0.8497, 0.2216], ["O", 0.2457, 0.7996, 0.6421], ["Hf", 0.1827, 0.9874, 0.3838], ["O", 0.5163, 0.1403, 0.1593], ["O", 0.9063, 0.2203, 0.0286], ["O", 0.597, 0.8869, 0.8247], ["O", 0.387, 0.9868, 0.7752], ["Hf", 0.5551, 0.5396, 0.1462], ["O", 0.4553, 0.8922, 0.5598], ["O", 0.1951, 0.5568, 0.326], ["Hf", 0.2578, 0.7164, 0.2333], ["O", 0.4027, 0.6, 0.2295], ["O", 0.1196, 0.1794, 0.9345], ["Hf", 0.0791, 0.8602, 0.0018], ["O", 0.1821, 0.7075, 0.0546], ["O", 0.0023, 0.9104, 0.4001], ["O", 0.649, 0.6264, 0.5534], ["O", 0.6049, 0.6588, 0.003], ["O", 0.3772, 0.4483, 0.4895], ["O", 0.8612, 0.5357, 0.451], ["O", 0.0466, 0.928, 0.6452], ["O", 0.3611, 0.4848, 0.7081], ["Hf", 0.4083, 0.4177, 0.8814], ["Si", 0.3432, 0.7951, 0.5351], ["Si", 0.6614, 0.7701, 0.081], ["O", 0.8439, 0.0724, 0.4971], ["O", 0.6858, 0.9045, 0.5968], ["O", 0.3092, 0.0372, 0.2829], ["O", 0.5936, 0.372, 0.5499], ["Si", 0.9989, 0.8119, 0.2938], ["O", 0.6676, 0.6933, 0.2082], ["Hf", 0.4473, 0.8915, 0.9269], ["O", 0.481, 0.3868, 0.2295], ["O", 0.2532, 0.019, 0.5343], ["O", 0.3134, 0.5285, 0.9763], ["O", 0.4003, 0.2344, 0.5881], ["O", 0.362, 0.8281, 0.1564], ["Si", 0.8696, 0.3452, 0.7249], ["Hf", 0.2738, 0.3523, 0.6263], ["O", 0.0166, 0.6316, 0.5993], ["O", 0.5609, 0.473, 0.7729], ["Hf", 0.7495, 0.1667, 0.9315], ["Hf", 0.3381, 0.4472, 0.3235], ["O", 0.3648, 0.7423, 0.9049], ["Hf", 0.7879, 0.8434, 0.8408], ["Si", 0.5388, 0.2379, 0.5416], ["O", 0.8854, 0.7904, 0.2133], ["Hf", 0.9001, 0.2236, 0.4371], ["O", 0.1605, 0.172, 0.7025], ["O", 0.1594, 0.6473, 0.8299], ["Si", 0.1221, 0.2569, 0.8147], ["Si", 0.1146, 0.2595, 0.2971], ["O", 0.8274, 0.4847, 0.7287], ["O", 0.7951, 0.26, 0.3016], ["O", 0.1708, 0.9091, 0.865], ["O", 0.2732, 0.8098, 0.4043], ["Si", 0.2549, 0.6533, 0.9355], ["Hf", 0.0707, 0.7558, 0.7202], ["O", 0.0186, 0.3545, 0.3518], ["O", 0.9687, 0.7966, 0.8818], ["Hf", 0.8216, 0.6255, 0.6132], ["O", 0.5774, 0.1141, 0.9261], ["Hf", 0.8405, 0.3765, 0.1314], ["Hf", 0.8813, 0.9106, 0.5397], ["O", 0.0712, 0.1422, 0.3748], ["Hf", 0.8282, 0.6306, 0.293], ["Hf", 0.5465, 0.9903, 0.6833], ["Hf", 0.6888, 0.5329, 0.8808], ["O", 0.5553, 0.8855, 0.3376], ["O", 0.2344, 0.347, 0.8109], ["O", 0.0115, 0.6833, 0.3557], ["O", 0.4368, 0.6836, 0.5206], ["Hf", 0.2107, 0.9972, 0.7026], ["O", 0.6968, 0.2609, 0.0867], ["O", 0.2493, 0.2969, 0.3138], ["Si", 0.035, 0.1569, 0.0483], ["O", 0.8789, 0.7896, 0.6789], ["O", 0.0265, 0.016, 0.0682], ["O", 0.8105, 0.4656, 0.9875], ["O", 0.6028, 0.1452, 0.6328], ["Hf", 0.0466, 0.5233, 0.442], ["O", 0.5513, 0.4501, 0.9939], ["O", 0.9225, 0.5184, 0.2027], ["O", 0.7938, 0.7706, 0.4479], ["O", 0.767, 0.2798, 0.8024], ["O", 0.5572, 0.1968, 0.4036], ["O", 0.402, 0.263, 0.9697], ["O", 0.881, 0.3066, 0.5875], ["Si", 0.4697, 0.1482, 0.0174], ["O", 0.7785, 0.8095, 0.0127], ["O", 0.997, 0.3235, 0.7915], ["O", 0.7273, 0.6763, 0.7853], ["O", 0.3854, 0.0285, 0.027], ["O", 0.8092, 0.0199, 0.856]]}, "structure_after_r2scan": {"lattice_angstrom": [[10.938, 0.084, -0.36], [0.084, 11.584, 0.123], [-0.36, 0.123, 10.866]], "sites_fractional": [["O", 0.5406, 0.8647, 0.0769], ["Hf", 0.6005, 0.8051, 0.4895], ["Hf", 0.4375, 0.9674, 0.2073], ["O", 0.6754, 0.4618, 0.2305], ["Hf", 0.5003, 0.5252, 0.5809], ["O", 0.0859, 0.3775, 0.4989], ["O", 0.1551, 0.2167, 0.127], ["Hf", 0.6096, 0.2716, 0.2469], ["O", 0.0908, 0.8381, 0.2285], ["O", 0.2506, 0.8184, 0.6603], ["Hf", 0.1726, 0.9783, 0.3718], ["O", 0.5211, 0.1358, 0.1525], ["O", 0.9284, 0.2169, 0.0335], ["O", 0.5934, 0.8808, 0.8341], ["O", 0.3905, 0.0081, 0.7674], ["Hf", 0.5343, 0.5397, 0.1263], ["O", 0.4604, 0.9059, 0.5714], ["O", 0.1776, 0.524, 0.2551], ["Hf", 0.2459, 0.7028, 0.2544], ["O", 0.3984, 0.6029, 0.2394], ["O", 0.1188, 0.1605, 0.8961], ["Hf", 0.1272, 0.8675, 0.0337], ["O", 0.1885, 0.6855, 0.0709], ["O", 0.0004, 0.8854, 0.4246], ["O", 0.6396, 0.6165, 0.4855], ["O", 0.6174, 0.6522, 0.9985], ["O", 0.3447, 0.4743, 0.4688], ["O", 0.886, 0.5508, 0.4722], ["O", 0.0455, 0.9482, 0.6728], ["O", 0.3537, 0.477, 0.6881], ["Hf", 0.4138, 0.4161, 0.8639], ["Si", 0.3459, 0.8128, 0.5542], ["Si", 0.6475, 0.7646, 0.0865], ["O", 0.8783, 0.0859, 0.4989], ["O", 0.6909, 0.9304, 0.5975], ["O", 0.3016, 0.0439, 0.283], ["O", 0.5735, 0.3784, 0.5278], ["Si", 0.997, 0.7807, 0.3262], ["O", 0.6331, 0.6894, 0.2149], ["Hf", 0.4241, 0.8867, 0.9142], ["O", 0.4657, 0.3808, 0.1982], ["O", 0.2381, 0.0174, 0.5315], ["O", 0.3394, 0.5164, 0.9914], ["O", 0.3856, 0.2472, 0.5708], ["O", 0.3084, 0.849, 0.1544], ["Si", 0.8544, 0.3526, 0.7203], ["Hf", 0.2545, 0.3568, 0.5944], ["O", 0.0226, 0.6528, 0.6431], ["O", 0.5619, 0.492, 0.7571], ["Hf", 0.7597, 0.1677, 0.9337], ["Hf", 0.3299, 0.4365, 0.2956], ["O", 0.3807, 0.7242, 0.9318], ["Hf", 0.7974, 0.8459, 0.8672], ["Si", 0.5287, 0.2451, 0.533], ["O", 0.8694, 0.7357, 0.2746], ["Hf", 0.9251, 0.2359, 0.4446], ["O", 0.1472, 0.1914, 0.6669], ["O", 0.1718, 0.6417, 0.8415], ["Si", 0.1177, 0.262, 0.7909], ["Si", 0.1315, 0.2385, 0.2695], ["O", 0.8165, 0.4884, 0.7261], ["O", 0.7928, 0.2729, 0.3172], ["O", 0.2142, 0.9021, 0.8797], ["O", 0.2808, 0.8176, 0.4121], ["Si", 0.2679, 0.6399, 0.9566], ["Hf", 0.0845, 0.7752, 0.7525], ["O", 0.0163, 0.3321, 0.2694], ["O", 0.9922, 0.8122, 0.9199], ["Hf", 0.8465, 0.6451, 0.6302], ["O", 0.5861, 0.1092, 0.9167], ["Hf", 0.8515, 0.3659, 0.1459], ["Hf", 0.8811, 0.9264, 0.5602], ["O", 0.072, 0.1339, 0.3482], ["Hf", 0.7642, 0.6043, 0.334], ["Hf", 0.5608, 0.0061, 0.6992], ["Hf", 0.7014, 0.5333, 0.8793], ["O", 0.5471, 0.8859, 0.3379], ["O", 0.2304, 0.3493, 0.7932], ["O", 0.0894, 0.674, 0.3757], ["O", 0.4419, 0.7016, 0.5538], ["Hf", 0.208, 0.0199, 0.704], ["O", 0.7093, 0.2562, 0.0899], ["O", 0.2517, 0.2893, 0.3363], ["Si", 0.0615, 0.1518, 0.031], ["O", 0.8886, 0.8113, 0.7078], ["O", 0.0553, 0.019, 0.0696], ["O", 0.828, 0.4619, 0.9983], ["O", 0.5967, 0.162, 0.6378], ["Hf", 0.0341, 0.5027, 0.3723], ["O", 0.5671, 0.4444, 0.9791], ["O", 0.8964, 0.5124, 0.2446], ["O", 0.7902, 0.7723, 0.4899], ["O", 0.7605, 0.2872, 0.8071], ["O", 0.5461, 0.1982, 0.3953], ["O", 0.4126, 0.2588, 0.945], ["O", 0.8543, 0.309, 0.5828], ["Si", 0.4746, 0.1429, 0.0029], ["O", 0.7724, 0.8174, 0.045], ["O", 0.9911, 0.332, 0.7865], ["O", 0.7447, 0.6831, 0.7939], ["O", 0.3849, 0.0308, 0.0153], ["O", 0.806, 0.0201, 0.8575]]}, "run_times": ["r²SCAN and HSE06 on the channel's crystal in our DFT code (8 atoms): 44 s on 16 vCPUs (Intel Xeon).", "melt, quench and vibrations of the glass with PET-MAD, 6 runs (102 atoms): 1,969 to 2,621 s each on 4 vCPUs (AMD EPYC).", "r²SCAN relaxation of the glass in our DFT code, 6 runs (102 atoms): 174 to 953 s each on 16 vCPUs (AMD EPYC, Intel Xeon).", "levels of the glass in our DFT code, once with HSE06 and twice with dielectric-dependent PBE0, 6 runs (102 atoms): 341 to 704 s each on 16 vCPUs (AMD EPYC, Intel Xeon).", "melt and quench of the insulator on the channel with PET-MAD, 10 runs (233 atoms): 659 to 1,211 s each on 16 vCPUs (AMD EPYC, Intel Xeon).", "r²SCAN relaxation of the stack in our DFT code, 10 runs (233 atoms): 395 to 790 s each on 16 vCPUs (Intel Xeon)."]}